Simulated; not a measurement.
{"formula": "CaRhGa4", "space_group": "Pmma", "property": "plasma frequency and Fermi velocity", "method": {"name": "r²SCAN", "program": "The DFT code and BoltzTraP2 26.3.1", "known_error": "In our tests on 28 metals, its plasma frequencies missed the measured ones by 13% in the median and were mostly too high, most of all in the magnets Fe and FeSn, at 1.7 and 2.6 times the measured."}, "notes": ["BoltzTraP2 interpolated the bands from 168 irreducible k-points. The sums over the Fermi surface are at 300 K, without spin–orbit coupling. The plasma frequency is Drude's, unscreened. All electrons are taken to have one mean free path λ, which isn't calculated. Correlations that make electrons heavier are left out."], "structure": {"cell": {"a": 7.861, "b": 3.99, "c": 6.909}, "sites": [["Ca", "2e", 0.25, 0, 0.3833], ["Rh", "2e", 0.25, 0, 0.8093], ["Ga", "2a", 0, 0, 0], ["Ga", "2f", 0.25, 0.5, 0.0584], ["Ga", "4j", 0.0612, 0.5, 0.6888]], "relaxed_in": "r²SCAN", "starting_structure": "a calculated one from the Alexandria database"}, "values": {"plasma_frequency_eV": 3.86, "rms_fermi_velocity_1e5_m_per_s": 6.97, "resistivity_times_mean_free_path_1e-16_ohm_m2": 24.6, "lowest_plasma_frequency_eV": 3.23, "highest_plasma_frequency_eV": 4.74, "resistivity_times_mean_free_path_along_best_axis_1e-16_ohm_m2": 17.1, "resistivity_times_mean_free_path_along_worst_axis_1e-16_ohm_m2": 34.8}, "ground_state": {"method": "r²SCAN", "program": "dft", "energy_above_hull_meV_per_atom": 38, "magnetic_order": "none"}, "notes_on_the_results": {"notes": ["The plasma frequency is 4.74 eV along b, 3.44 along c and 3.23 along a, with a root mean square of 3.86. On their own k-mesh, these sums have 0.21 states per eV and atom at the Fermi level.", "The resistivity times λ is 17.1 × 10⁻¹⁶ Ω m² along b, 28.8 along c and 34.8 along a, with a harmonic mean of 24.6."]}, "run_times": {"this_property": ["r²SCAN single point with band energies, 3 runs (12 atoms, 224 k-points): from 13 s (bands at 75 k-points) to 15 s (bands at 320 k-points) on 16 vCPUs (AMD EPYC), summing to 41 s.", "BoltzTraP2, band interpolation and Boltzmann transport, 2 runs (12 atoms, 5 bands): 4 s (75 irreducible k-points) and 5 s (168 irreducible k-points) on 4 vCPUs (AMD EPYC).", "Together these used 12 vCPU-minutes."]}}